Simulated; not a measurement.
{"formula": "C13H13N4O7P", "space_group": "P-1", "property": "Bader charges", "method": {"name": "r²SCAN+rVV10, with Bader's analysis of an all-electron density by linearised augmented plane waves (LAPW), on the structure that was relaxed by PAW", "program": "dft", "known_error": "We give no figure for the error by LAPW, which is used since the crystal has a C–C bond under 1.3 Å. How the electrons of a short C–C bond, triple or double, are divided between its two carbons is sensitive to the method and the basis, so those carbons' own charges are less sure than an element's mean."}, "notes": ["Sites are numbered by element in the order of the structure's list, and are given only where an element's atoms differ by 0.05 e or more.", "A Bader charge is not an oxidation state: in a salt it's usually smaller, and in an alloy it also counts how the atoms share the space.", "Our own script averages the atoms' charges, and gives any maximum of the density on a bond between two like atoms of a non-metal or metalloid to those atoms."], "caution": "The crystal's structure or ground state is in some doubt; see the notes after the results.", "values": {"mean_charges_e": {"C": 0.15, "H": 0.11, "P": 3.76, "O": -0.9, "N": -0.21}, "charges_of_unlike_sites_e": {"C1": 0.47, "C2": 0.08, "C3": -0.52, "C4": 0.28, "C5": 0.05, "C6": -0.44, "C7": 0.03, "C8": 0.44, "C9": 0.03, "C10": 0.31, "C11": 0.64, "C12": 0.03, "C13": 0.53, "H1": 0.03, "H2": 0.07, "H3": 0.05, "H4": 0.1, "H5": 0.03, "H6": 0.12, "H7": 0.08, "H8": 0.06, "H9": 0.12, "H10": 0.07, "H11": 0.1, "H12": 0.1, "H13": 0.52, "O1": -0.52, "O2": -0.49, "O3": -1.39, "O4": -0.49, "O5": -0.51, "O6": -1.38, "O7": -1.51, "N1": 0.35, "N2": 0.38, "N3": -0.74, "N4": -0.83}, "mean_basin_volumes_Å3": {"C": 10.6, "H": 5.5, "P": 3.2, "O": 15.6, "N": 10.2}}, "structure": {"cell": {"a": 8.087, "b": 8.498, "c": 11.41, "alpha": 68.82, "beta": 89.59, "gamma": 85.15}, "sites": [["C", "2i", 0.0317, 0.0977, 0.2227], ["C", "2i", 0.1777, 0.6027, 0.0489], ["C", "2i", 0.2021, 0.7525, 0.0681], ["C", "2i", 0.2112, 0.5287, 0.5238], ["C", "2i", 0.215, 0.3556, 0.5557], ["C", "2i", 0.2269, 0.8807, 0.0869], ["C", "2i", 0.2506, 0.5598, 0.9557], ["C", "2i", 0.2741, 0.2029, 0.8648], ["C", "2i", 0.3002, 0.6277, 0.4217], ["C", "2i", 0.3023, 0.2793, 0.4826], ["C", "2i", 0.3576, 0.6608, 0.8644], ["C", "2i", 0.3887, 0.5516, 0.3509], ["C", "2i", 0.3901, 0.3756, 0.3757], ["H", "2i", 0.0551, 0.9712, 0.8085], ["H", "2i", 0.0335, 0.7966, 0.7596], ["H", "2i", 0.0985, 0.0151, 0.3085], ["H", "2i", 0.0995, 0.5158, 0.1147], ["H", "2i", 0.1416, 0.2045, 0.884], ["H", "2i", 0.1454, 0.2791, 0.6336], ["H", "2i", 0.2279, 0.4389, 0.9507], ["H", "2i", 0.302, 0.3288, 0.8039], ["H", "2i", 0.299, 0.763, 0.3991], ["H", "2i", 0.3123, 0.11, 0.8225], ["H", "2i", 0.3818, 0.7866, 0.8615], ["H", "2i", 0.4552, 0.6276, 0.2711], ["H", "2i", 0.4594, 0.1856, 0.307], ["P", "2i", 0.3022, 0.053, 0.1089], ["O", "2i", 0.0431, 0.5202, 0.6897], ["O", "2i", 0.0837, 0.7652, 0.5489], ["O", "2i", 0.1459, 0.1688, 0.1226], ["O", "2i", 0.2563, 0.0181, 0.6277], ["O", "2i", 0.3413, 0.032, 0.444], ["O", "2i", 0.372, 0.1637, 0.9793], ["O", "2i", 0.4274, 0.0055, 0.2116], ["N", "2i", 0.1071, 0.6099, 0.5926], ["N", "2i", 0.299, 0.0981, 0.5209], ["N", "2i", 0.4254, 0.5964, 0.7865], ["N", "2i", 0.4748, 0.3073, 0.2996]], "relaxed_in": "r²SCAN+rVV10", "starting_structure": "a measured one from the Crystallography Open Database"}, "ground_state": {"method": "r²SCAN+rVV10", "program": "dft", "energy_above_hull_meV_per_atom": 510, "magnetic_order": "none"}, "notes_on_the_results": {"notes": ["The remaining notes are on the crystal's structure and ground state.", "Its volume ends 5% smaller than in the measured structure from which it began. The calculation leaves out thermal and zero-point expansion.", "In our tests on crystals of molecules, so narrow a gap in r²SCAN+rVV10 was typically 25 to 40% narrower than HSE06's, which may itself be too narrow."]}, "run_times": {"this_property": ["r²SCAN+rVV10 all-electron LAPW single point with Bader charges (76 atoms, 72 k-points): 17 min on 16 vCPUs (Intel Xeon)."]}}